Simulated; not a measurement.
{"formula": "K3AcNp2Te6", "space_group": "C2/m", "property": "refractive index and optical absorption", "method": {"name": "r²SCAN+rVV10 by independent particles, moved to HSE06's gap, without excitons, local fields, phonons or spin–orbit coupling", "program": "dft", "known_error": "We have no test on magnets, and in our tests on 54 other crystals with direct gaps over 1.2 eV, it missed the refractive index measured below the gap by 3% on average."}, "notes": ["Spin–orbit coupling, which is left out, splits a partly filled f shell, and may change the gap and this spectrum markedly.", "The onsets share the error of HSE06's gap. We have no test on such magnets, and in our tests on four magnetic dioxides of actinides HSE06 missed the measured gap by 0.3 eV on average.", "Coordinates of k are in the reciprocal axes of the conventional cell.", "The remaining notes are on the crystal's structure and ground state.", "A partly filled 5f shell has several states in r²SCAN, and a calculation can end in one that is up to 0.1 eV per atom above the lowest, with another gap and another ranking of the magnetic orders.", "The ground state's moments on neptunium are the spins alone, without the orbital moments that spin–orbit coupling brings. The real moments on neptunium, and their order, may be quite different, or they may vanish.", "Spin–orbit coupling, which is left out, splits the 5f bands of neptunium, and may change the band gap markedly.", "With moments on an open 5f shell, the gap in r²SCAN+rVV10 was typically one to two thirds of HSE06's in our tests, both without spin–orbit coupling, which may narrow them.", "r²SCAN+rVV10 can choose the wrong magnetic order, or give one to a crystal that really has none."], "caution": "Some of these results are doubtful; see the notes after them.", "structure": {"cell": {"a": 8.074, "b": 14.015, "c": 8.537, "beta": 108.54}, "sites": [["K", "2a", 0, 0, 0], ["K", "4g", 0, 0.3368, 0], ["Ac", "2d", 0, 0.5, 0.5], ["Np", "4h", 0, 0.1673, 0.5], ["Te", "4i", 0.2271, 0, 0.7193], ["Te", "8j", 0.2465, 0.3275, 0.7207]], "relaxed_in": "r²SCAN+rVV10", "starting_structure": "a calculated one from the Alexandria database"}, "values": {"refractive_index_at_long_wavelengths": 2.42, "electronic_permittivity": 5.85, "refractive_index_at_589_nm": 2.84, "refractive_index_at_589_nm_by_polarisation": {"nearly perpendicular to the ab plane": 2.45, "at 5° from a": 2.81, "along b": 3.21}, "birefringence_at_long_wavelengths": 0.246, "birefringence_at_589_nm": 0.752, "abbe_number": null, "onset_of_direct_absorption_at_1_per_μm_eV": 2.12, "onset_above_band_gap_eV": 0.54, "onset_of_direct_absorption_at_10_per_μm_eV": 2.42, "direct_absorption_at_589_nm_per_μm": 0.7, "efficiency_of_an_ideal_solar_cell_0.5_μm_thick_by_direct_absorption_percent": 14.1}, "ground_state": {"method": "r²SCAN+rVV10", "program": "dft", "energy_above_hull_meV_per_atom": 6, "magnetic_order": "ferromagnetic", "kind_of_order_is_decided_in_this_method": false}, "notes_on_the_results": {"notes": ["Every transition is moved up by 0.85 eV, which makes the least direct gap 2.09 eV, as in HSE06. The band gap in HSE06 is 1.58 eV, and without phonons nothing is absorbed between the two.", "The transition across r²SCAN+rVV10's least direct gap, at the zone-boundary point k = (0, 1, 0), is allowed: its Kane energy 2|p|²/m is 1.09 eV, as a mean over polarisations. That is summed over the 2 transitions within about 0.03 eV of the lowest.", "Some polarisation reaches 1 per μm at 2.09 eV, and at 2.40 eV all of them do, a spread of 0.31 eV. The first polarisation lies along b and the last along c, 90° apart.", "Up to 9 eV, the mean ε₂, smoothed by 0.1 eV, has peaks of 2.5 at 2.6 eV, 5.7 at 4.0 eV and 9.0 at 6.6 eV.", "Light of 589 nm lies above the direct gap, so the index there is the real part of a complex one, which we haven't tested and which can change fast with the wavelength. The mean index rises by 0.0965 from 656 to 486 nm, for an Abbe number of 19.1, which doesn't count, since the crystal absorbs at or near those wavelengths.", "Sunlight (AM1.5G) offers 26.2 mA/cm² above the band gap of 1.58 eV, of which a film 500 nm thick on a mirror, with no reflection at its front, absorbs 12.1 by direct transitions. With only the radiative loss of a perfect absorber with that gap, a film's efficiency would be 14.1%. With so indirect a gap a real film also absorbs with a phonon's help, as silicon does, and could be far more efficient.", "In a magnet one shift for all transitions is crude, and those within an ion's own shell, which colour many such crystals, are missing. With Np, spin–orbit coupling could lower the edge by anything from almost nothing to about 1.2 eV, and no value from this spectrum is corrected for that. If p, d or f levels of Np and Te form a band edge, spin–orbit coupling mixes them, which can shrink the spread between polarisations. r²SCAN+rVV10 misplaces the f levels of Np, so the transitions from or to them are unreliable.", "The remaining notes are on the crystal's structure and ground state.", "The magnetic order is undecided, since the states that were compared may fill their orbitals differently."]}, "run_times": {"this_property": ["HSE06 single point with band energies, 2 runs (12 atoms, 12 k-points, bands at 6 k-points, spin-polarised): 5.7 to 6.2 min each on 32 vCPUs (Intel Xeon).", "PBEsol+U single point, 2 runs (12 atoms, 6 k-points, spin-polarised): 26 s to 3.9 min each on 4 vCPUs (Intel Xeon).", "PBEsol+U search for the lowest filling of the orbitals (12 atoms, 6 k-points, spin-polarised, light settings): 2.8 min on 4 vCPUs (Intel Xeon).", "r²SCAN+rVV10 single point with independent-particle optics (12 atoms, 128 k-points, 113 empty bands, k·p interpolation between the k-points, spin-polarised): 27 min on 32 vCPUs (Intel Xeon).", "r²SCAN+rVV10 single point with independent-particle optics (12 atoms, 128 k-points, 1 k-point for the optics, 58 empty bands, spin-polarised): 27 min on 16 vCPUs (Intel Xeon).", "Together these used 28 vCPU-hours."]}}